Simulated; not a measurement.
{"what": "The least recoil energy that knocks SiH₂ off a surface, as in sputtering and in the ion step of plasma atomic layer etching", "surface": "Si(110), with one H on each top Si atom, then modified (added HCl: 1 in the cell, or 0.8 per nm²)", "kick": "It's given to the group SiH₂, led by its Si, along the outward normal. All its atoms get the same velocity, whereas a real collision usually hits one. Of a recoil of the Si alone, only 93% would be the motion of the group as a whole, so its threshold could be quite different.", "series": "Other records change the material, its ending, the modifier, its coverage, the kicked atoms or the angle.", "method": "Born–Oppenheimer molecular dynamics in plane-wave PAW DFT, with r²SCAN in VASP, a cutoff of 400 eV and no dipole correction. It has a shifted 2×2 mesh, Gaussian smearing of 0.08 eV, whose free energy it follows, and the PAW files Cl, H and Si.", "search": "The kicked atoms are given one common velocity, and the rest start still, at 0 K. Velocity Verlet moves them on VASP's forces, with no thermostat and a time step that keeps each move under about 0.1 Å. As bonds stretch, the electrons are solved again from spin-polarised starts, and a lower state is taken. A trial near the threshold then goes back to about where that state became the lower. The energy that it still gains is added to the outward motion of the kicked atoms and their ligands. A trial ends once the leading atom has turned back, or has come clear, with whatever it carries, by 2.5 Å more than the covalent radii's sum and at least 4 Å, or by 0.8 Å less once it's over the whole slab and pulled by under 0.2 eV/Å. One that does neither in 1.6 ps or 700 steps, or that nears the slab's next image, counts as not leaving. One that is clear counts as leaving if it has energy to spare. That is its kinetic energy along the normal, less the binding that remains and the numerical drift of the total energy, of which a hot molecule, or one with atoms that weren't kicked, is charged only its rise's share. The binding comes from the slab and the fragment calculated apart, each neutral and as it stands. Kicks are tried until one that takes it off and one that doesn't lie within 6%. That assumes that a stronger kick never does less, which can fail where the atom runs into others or can take them with it. Where that seemed likely, a weaker kick was tried too.", "limits": "This is one site and one direction, and counts only the first flight. What leaves is taken to be neutral, and the electrons stay in their lowest state that was found. Their total spin is free to change, which a real flight may be too quick for, and would then cost more. There are no vibrations, which would spread the threshold, and no spin–orbit coupling, which would lower it for a heavy open-shell atom. It isn't the ion energy at which sputtering begins, since an ion passes on only part of its energy, and that has to be turned outwards.", "check_against_measurements": "Three thresholds in r²SCAN were checked against electron-beam damage. A threshold's largest part is the energy to free an atom, which was checked by 24 elements' cohesive energies, without zero-point or spin–orbit terms. In r²SCAN those are a mean of 0.36 eV (6%) off, and the differences between elements 0.51 eV (25%), of which 94% have the right sign. The three thresholds meet the marks that were set beforehand, but those differences miss theirs, of 20%, so a comparison between elemental solids is rough. Si's own cohesive energy is 4.67 eV, 0.2% over its sublimation enthalpy at 298 K (CODATA, 1989). Its bonds to other elements weren't checked.", "slab": "ClH₂₅Si₆₀, over 125 Å². The slab was cut from the bulk crystal, with 5 atomic layers and an H-capped back. The lowest layer and its H are held. The modified layer is the lowest, in r²SCAN+rVV10 in our DFT code, of those that learned potentials proposed after 4,057 trial structures. A plasma leaves a layer that is less ordered, and often thicker. Its lattice is r²SCAN+rVV10's, from our DFT code. Its free atoms were relaxed in r²SCAN in VASP, to a largest force of 0.02 eV/Å.", "threshold_in_r²SCAN": {"eV": 6.54, "between_eV": [6.524, 6.883], "found": "where the spare energy vanishes, by interpolation", "the_Si_leaves_just_above_it_as": "SiH₂", "ratio_to_the_frozen_removal_energy": 1.23}, "the_kicked_atoms": {"about": "In r²SCAN, before the kick. Bonds are judged by distance, up to 1.25 times the covalent radii's sum, but none is counted between a compound's cations, and only one for an H on a non-metal. Bader's charges scatter by about 0.1 e between like atoms, and divide a bond between the host's own atoms unreliably.", "kicked_mass_Da": 30.1, "depth_of_the_Si_under_the_highest_atom_Å": 1.36, "bonds_to_the_rest_Å": {"Si–Si": [2.37, 2.37]}, "bonds_within_the_group_Å": {"Si–H": [1.49, 1.49]}, "Bader_charges_e": {"the_kicked_Si": 1.34, "the_whole_group": 0.11, "mean_of_the_atoms_that_hold_it": {"Si": 0.58}}, "the_slab's_gap_on_these_k_points_eV": 2.14}, "frozen_removal_energy": {"about": "The energy to take the kicked atoms far away with every atom frozen, theirs and the slab's, as single points on the r²SCAN structure. The slab and the free atoms are each neutral, and each the lowest that a few starting spins led to. The other methods start from r²SCAN's electronic states, and only rVV10 has long-range dispersion. Nothing relaxes, so it's more than a desorption energy.", "eV": {"r²SCAN": 5.3, "r²SCAN+rVV10": 5.47, "PBEsol": 5.3, "RPBE": 4.63, "HSE06": 5.25}, "the_methods": "agree that it costs energy", "spread_eV": 0.83, "spread_%_of_r²SCAN's": 15.7, "moments_in_r²SCAN_μB": {"free SiH₂": 0, "the slab that is left": 0.0}}, "trials_in_r²SCAN": [{"kick_eV": 6.524, "outcome": "SiH₂ comes clear, but would fall back", "after_fs": 391, "steps_calculated": 190, "highest_rise_of_the_group's_centre_Å": 3.87, "kinetic_energy_along_the_normal_eV": 0.03, "binding_that_remains_eV": 0.07, "spare_eV": 0.0, "gained_by_changes_of_spin_state_eV": 0.04, "drift_of_the_total_energy_%_of_the_kick": -0.5}, {"kick_eV": 6.883, "outcome": "SiH₂ leaves", "after_fs": 116, "steps_calculated": 87, "highest_rise_of_the_group's_centre_Å": 3.1, "kinetic_energy_along_the_normal_eV": 0.19, "binding_that_remains_eV": 0.07, "spare_eV": 0.09, "gained_by_changes_of_spin_state_eV": 0.25, "drift_of_the_total_energy_%_of_the_kick": 0.3}, {"kick_eV": 7.723, "outcome": "SiH₂ leaves", "after_fs": 59, "steps_calculated": 62, "highest_rise_of_the_group's_centre_Å": 2.73, "kinetic_energy_along_the_normal_eV": 1.48, "binding_that_remains_eV": 0.15, "spare_eV": 1.31, "gained_by_changes_of_spin_state_eV": 0.02, "drift_of_the_total_energy_%_of_the_kick": 0.2}], "tests_of_the_method": {"The frozen removal energy in r²SCAN on a Γ-centred 3×3 mesh": {"eV": 5.3, "difference_eV": 0.0, "difference_%": -0.1}}, "structure": {"about": "In Å, with atoms counted from 0.", "cell": [[11.531, 0.0, 0.0], [0.0, 10.872, 0.0], [0.0, 0.0, 25.4]], "symbols": ["Si", "Si", "Si", "Si", "Si", "Si", "Si", "Si", "Si", "Si", "Si", "Si", "H", "H", "H", "H", "H", "H", "H", "H", "H", "H", "H", "H", "Si", "Si", "Si", "Si", "Si", "Si", "Si", "Si", "Si", "Si", "Si", "Si", "Si", "Si", "Si", "Si", "Si", "Si", "Si", "Si", "Si", "Si", "Si", "Si", "Si", "Si", "Si", "Si", "Si", "Si", "Si", "Si", "Si", "Si", "Si", "Si", "Si", "Si", "Si", "Si", "Si", "Si", "Si", "Si", "Si", "Si", "Si", "Si", "H", "H", "H", "H", "H", "H", "H", "H", "H", "H", "H", "H", "Cl", "H"], "positions": [[9.609, 4.077, 3.214], [9.609, 9.513, 3.214], [1.922, 4.077, 3.214], [1.922, 9.513, 3.214], [5.766, 4.077, 3.214], [5.766, 9.513, 3.214], [7.687, 0.0, 3.214], [7.687, 5.436, 3.214], [0.0, 0.0, 3.214], [0.0, 5.436, 3.214], [3.844, 0.0, 3.214], [3.844, 5.436, 3.214], [9.609, 3.203, 2.0], [9.609, 8.639, 2.0], [1.922, 3.203, 2.0], [1.922, 8.639, 2.0], [5.766, 3.203, 2.0], [5.766, 8.639, 2.0], [7.687, 0.874, 2.0], [7.687, 6.31, 2.0], [0.0, 0.874, 2.0], [0.0, 6.31, 2.0], [3.844, 0.874, 2.0], [3.844, 6.31, 2.0], [0.003, 6.795, 5.136], [0.005, 1.358, 5.125], [3.844, 6.795, 5.128], [3.844, 1.358, 5.131], [7.685, 6.796, 5.136], [7.684, 1.358, 5.125], [9.61, 2.71, 5.11], [9.609, 8.15, 5.126], [1.924, 2.721, 5.131], [1.926, 8.154, 5.129], [5.765, 2.721, 5.13], [5.763, 8.154, 5.129], [1.93, 9.502, 7.055], [1.923, 4.088, 7.046], [5.76, 9.502, 7.056], [5.766, 4.088, 7.046], [9.61, 9.51, 7.042], [9.61, 4.086, 7.002], [-0.001, 5.441, 7.064], [0.008, -0.015, 7.034], [3.844, 5.447, 7.054], [3.844, 0.004, 7.056], [7.691, 5.442, 7.065], [7.682, -0.015, 7.034], [3.845, 1.383, 8.966], [3.845, 6.786, 8.99], [7.676, 1.355, 8.935], [7.702, 6.781, 9.008], [0.015, 1.355, 8.935], [-0.011, 6.781, 9.008], [1.917, 8.145, 8.984], [1.915, 2.733, 8.963], [5.773, 8.145, 8.984], [5.776, 2.734, 8.963], [9.611, 8.154, 8.967], [9.611, 2.672, 8.856], [5.802, 4.071, 10.892], [5.762, 9.54, 10.881], [9.611, 4.879, 12.074], [9.611, 9.58, 10.836], [1.889, 4.071, 10.892], [1.929, 9.539, 10.881], [3.845, 10.887, 10.87], [3.846, 5.385, 10.883], [7.677, 10.894, 10.864], [7.592, 5.599, 11.053], [0.014, 10.893, 10.864], [0.099, 5.599, 11.053], [5.773, 3.175, 12.086], [5.75, 8.704, 12.116], [9.611, 3.408, 12.277], [1.941, 8.704, 12.116], [3.846, 6.257, 12.096], [7.708, 0.9, 12.071], [7.063, 6.627, 11.997], [-0.017, 0.9, 12.071], [0.628, 6.627, 11.997], [9.611, 3.57, 10.042], [1.918, 3.175, 12.086], [3.845, 11.751, 12.088], [9.611, 8.428, 12.582], [9.611, 5.493, 13.43]], "held_atoms": [0, 1, 2, 3, 4, 5, 6, 7, 8, 9, 10, 11, 12, 13, 14, 15, 16, 17, 18, 19, 20, 21, 22, 23], "kicked_atoms": [62, 74, 85], "direction_of_the_kick": [0, 0, 1], "moves_of_over_0.2_Å_by_the_end_of_the_trial_at_6.883_eV": {"Si 42": [-0.03, 0.03, 0.27], "Si 46": [0.02, 0.03, 0.27], "Si 51": [0.0, -0.11, 0.36], "Si 53": [-0.01, -0.11, 0.36], "Si 58": [0.0, -0.14, 0.18], "Si 60": [-0.08, -0.08, 0.21], "Si 62": [0.01, 0.71, 3.09], "Si 64": [0.08, -0.07, 0.21], "Si 69": [-0.15, -0.06, 0.29], "Si 71": [0.14, -0.05, 0.31], "H 72": [-0.18, -0.09, 0.18], "H 74": [0.11, 1.79, 4.35], "H 78": [0.08, -0.07, 0.4], "H 80": [-0.07, -0.06, 0.4], "H 82": [0.19, -0.09, 0.18], "H 85": [0.06, 1.52, 2.24]}}, "run_times": ["r²SCAN relaxation in VASP (86 atoms): 280 s on 32 vCPUs (Intel Xeon).", "single point in VASP (r²SCAN), 7 runs (83 to 86 atoms): 67 to 742 s each on 32 vCPUs (AMD EPYC, Intel Xeon).", "single points of a free atom or molecule in VASP, in several spin states (r²SCAN), 4 runs (3 atoms): 27 to 41 s each on 16 vCPUs (AMD EPYC, Intel Xeon).", "a leg of a r²SCAN trajectory in VASP, 5 runs (86 atoms): 2,304 to 4,774 s each on 32 vCPUs (AMD EPYC, Intel Xeon).", "single points in VASP (r²SCAN, r²SCAN+rVV10, PBEsol, RPBE), 2 runs (83 to 86 atoms): 122 to 316 s each on 32 vCPUs (AMD EPYC).", "single points of a free atom or molecule in VASP, in several spin states (r²SCAN, r²SCAN+rVV10, PBEsol, RPBE) (3 atoms): 76 s on 16 vCPUs (AMD EPYC).", "r²SCAN single point in VASP, with Bader's charges by critic2 (86 atoms): 106 s on 32 vCPUs (Intel Xeon).", "single points in VASP (r²SCAN, HSE06), 2 runs (83 to 86 atoms): 688 to 1,664 s each on 32 vCPUs (AMD EPYC, Intel Xeon).", "single points of a free atom or molecule in VASP, in several spin states (r²SCAN, HSE06) (3 atoms): 64 s on 16 vCPUs (AMD EPYC)."]}